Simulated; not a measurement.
{"formula": "V3Fe4Zn", "space_group": "R-3m", "property": "magnetocrystalline anisotropy and orbital moments", "method": {"name": "r²SCAN with spin–orbit coupling, in the projected form, by second variation, summed by tetrahedra", "program": "dft", "known_error": "On 20 ferromagnetic metals in our tests, given their measured structures and orders, it had the measured easy direction for 16 and the anisotropy constant within a factor of two for 10, but another order can reverse its sign. r²SCAN has no unique form for spins that can tilt. On 60 random magnets with small cells, in the DFT code but with smearing, older PAW data and coarser k-meshes, the spin–orbit part in its multicollinear form, which we trust less, differed from the projected form's by a median of 21%, and had the other sign for 6. In the projected form, second variation came within 10% of self-consistent runs for 56 of the 58 of those that had both."}, "notes": ["The anisotropy field is 2K/M, the magnetic hardness is √(K/μ₀M²), and the bound on the energy product is for a coercivity as large as that field.", "The anisotropy is for 0 K, and includes the dipolar energy. We haven't tested the orbital moments against measurements.", "The remaining notes are on the crystal's structure and ground state.", "r²SCAN puts the magnetic metals Cr, Fe and Co too low in energy beside many of their compounds, so one that has been made can seem unstable, most of all where that element is among its competing phases.", "r²SCAN can give a metal moments that are too large, or that the real one lacks, and can choose the wrong order."], "values": {"anisotropy_constant_MJ_per_m3": 1.0, "anisotropy_energy_meV_per_magnetic_atom": 0.09, "easy_axis": "c", "direction_is_clear_of_the_k_point_error": true, "anisotropy_field_T": 4.6, "magnetic_hardness_parameter": 2.03, "bound_on_the_energy_product_kJ_per_m3": 60, "spin_magnetisation_T": 0.55, "orbital_moments_μB": {"spins along c": {"V1": -0.027, "V2": -0.023, "Fe1": 0.067, "Fe2": 0.067}, "spins along a": {"V1": -0.024, "V2": -0.024, "Fe1": 0.054, "Fe2": 0.061}}}, "structure": {"cell": {"a": 4.138, "c": 20.405}, "sites": [["V", "3a", 0, 0, 0], ["V", "6c", 0, 0, 0.2459], ["Fe", "6c", 0, 0, 0.1208], ["Fe", "6c", 0, 0, 0.3728], ["Zn", "3b", 0, 0, 0.5]], "relaxed_in": "r²SCAN", "starting_structure": "a calculated one from the Alexandria database"}, "ground_state": {"method": "r²SCAN", "program": "dft", "energy_above_hull_meV_per_atom": 85, "magnetic_order": "ferrimagnetic"}, "notes_on_the_results": {"notes": ["In the calculated order, spins are opposed in all of the Fe1–V1 pairs at 2.46 Å and in all of the Fe1–V2 pairs at 2.48 Å. An element's sites are numbered as they come in the structure. The real crystal's pattern can be another.", "Spin–orbit coupling is added to the collinear state by second variation. In r²SCAN the spin moments within atomic spheres are V1 −1.33, V2 −1.39, Fe1 2.45, Fe2 2.59 μB. The magnetic atoms are taken to be those of V1, V2, Fe1 and Fe2.", "The easy axis is c. Spins at right angles to it, along a, cost 0.090 meV per magnetic atom more, so K = 1.00 MJ/m³, to within about 0.04 from the k-points and how they are summed.", "In meV per magnetic atom, the energy along a less that along c is made of +0.096 from spin–orbit coupling in second variation with smearing, −0.007 from removing the smearing and +0.001 from the dipolar fields between the atoms (without a sample's shape). Half the change in each element's spin–orbit energy is V +0.007, Fe +0.088, Zn −0.001. That splits what two elements cause together equally between them, and would add up to the first part if second order were exact.", "Orbital moments are means over a site's atoms, projected on orthogonalised (Löwdin) atomic orbitals, in second variation, and positive where parallel to the atom's spin.", "The dipolar part is summed over the spin density of the run without spin–orbit coupling. It leaves out each atom's field on itself, taking an atom to be all the points that lie nearest to it.", "In its projected form, r²SCAN sees the spin density only along the direction that is being tested, so a tilt of the spins away from that direction has no exchange field.", "The finest k-mesh has 3,136 points. The directions' energies are summed on it by tetrahedra, which have no smearing but converge more slowly with the k-mesh. The density, the spin and orbital moments and the elements' shares have a Gaussian smearing of 0.1 eV. The PAW data and the cutoff, of 561 eV, are the defaults of the DFT code."]}, "run_times": {"this_property": ["r²SCAN single point (8 atoms, 392 k-points, spin-polarised): 19 s on 4 vCPUs (Intel Xeon).", "NumPy and SciPy, dipolar sum over the spin density: 4 s on 4 vCPUs (Intel Xeon).", "r²SCAN single point with force-theorem magnetic anisotropy, continued from the converged state, 2 runs (8 atoms, 392 k-points, spin-polarised): 40 s and 2.7 min (3,136-point k-mesh for the non-self-consistent bands) on 4 vCPUs (Intel Xeon).", "Together these used 15 vCPU-minutes."]}}